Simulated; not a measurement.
{"formula": "Ag2B2Se3S", "space_group": "C2", "property": "lattice thermal conductivity", "of": {"temperature_K": 300}, "method": {"name": "the phonons' Boltzmann equation with three-phonon, four-phonon and isotope scattering, and wave-like tunnelling between branches, on forces from r²SCAN", "program": "The DFT code, phono3py 4.13 and FourPhonon 1.3, with our own scripts for the force constants", "known_error": "In our test of r²SCAN near 300 K on 7 crystals with such strongly damped phonons, it was typically a factor of 1.4 from the measured value, and mostly too low."}, "notes": ["Se and S are ordered here on sites with like surroundings, over which a real sample may mix them at random. The conductivity is the ordered model's. Scattering by disorder is left out, so the disordered alloy's may be several times lower, above all where it mixes unlike masses.", "The conductivity is a mean over directions, for the perfect lattice as it is at 0 K, whether or not that survives to this temperature.", "The force constants were fitted to the forces in 178 randomly displaced supercells, with Born charges found by perturbation theory with r²SCAN.", "The strongest bonds set the cubic forces' share, which says little of a loosely held atom.", "The carriers' medians are weighted by the heat that each mode carries, and that of the free path needn't be the product of the other two. These medians follow whichever modes still carry the heat, so more scattering can raise them.", "Branches are counted from the lowest at each wavevector.", "The phonons' mesh has 1,210 wavevectors, and a listed mode's share of the heat is that of all its equivalent wavevectors together. The modes nearest Γ also stand for the longer waves that the mesh misses, so their shares, and those of the lowest frequencies, depend on the mesh. The four-phonon rates are sampled at random, so the lifetime and share of a mode that is scattered mostly that way can be far off.", "Tunnelling between branches is in the conductivity, and is left out of the shares of the heat and of the medians.", "The grains' walls are taken to scatter every phonon. The values by axis within one grain have the bulk crystal's tunnelling.", "An element's sites are numbered in the order in which the structure lists them.", "Wavevectors q are in the reciprocal axes of the conventional cell.", "The remaining notes are on the crystal's structure and ground state.", "r²SCAN puts Cu's and Ag's filled d levels too high, so such a compound's gap is typically 0.6 to 1.1 eV too narrow, and can close."], "caution": "Some of these results are doubtful; see the notes after them.", "values": {"conductivity_W_per_m_K": 0.93, "conductivity_by_axis_W_per_m_K": {"a": 0.78, "b": 1.0, "c": 0.96}, "principal_conductivities_W_per_m_K": [0.78, 1.0, 1.0], "isotopically_pure_conductivity_W_per_m_K": 0.96, "conductivity_in_100_nm_grains_W_per_m_K": 0.87, "conductivity_by_axis_within_one_100_nm_grain_W_per_m_K": {"a": 0.74, "b": 0.93, "c": 0.9}, "frequency_below_which_heat_is_carried_in_100_nm_grains_cm-1": {"50%": 59, "90%": 319}, "percent_of_heat_by_the_lowest_three_branches_in_100_nm_grains": 44, "lattice_thermal_diffusivity_mm2_per_s": 0.48, "isochoric_heat_capacity_MJ_per_m3_K": 1.94, "heat_carriers": {"median_free_path_nm": 2.0, "median_speed_km_per_s": 1.4, "median_lifetime_ps": 1.7, "percent_of_heat_capacity_that_carries_half_the_heat": 6.3}, "frequency_below_which_heat_is_carried_cm-1": {"50%": 54, "90%": 310}, "percent_of_heat_by_frequency_cm-1": {"0 to 100": 60, "100 to 200": 22, "200 to 300": 7, "300 to 400": 2, "400 to 500": 3, "500 to 600": 4, "over 600": 2}, "percent_of_heat_by_branch": {"1": 18, "2": 20, "3": 9, "4": 4, "5": 5, "6": 3, "7 to 24": 41}, "modes_that_carry_the_most_heat": [{"branch": 2, "at": "q = (0, 1/11, 0)", "equivalent_wavevectors": 2, "frequency_cm-1": 12, "speed_km_per_s": 2.3, "lifetime_ps": 42, "percent_of_heat": 2.2}, {"branch": 3, "at": "q = (1/5, 0, 0)", "equivalent_wavevectors": 2, "frequency_cm-1": 29, "speed_km_per_s": 3.7, "lifetime_ps": 9.0, "percent_of_heat": 1.6}, {"branch": 2, "at": "q = (0, 1/11, 1/11)", "equivalent_wavevectors": 4, "frequency_cm-1": 18, "speed_km_per_s": 2.0, "lifetime_ps": 17, "percent_of_heat": 1.4}, {"branch": 2, "at": "q = (0, 0, 1/11)", "equivalent_wavevectors": 2, "frequency_cm-1": 14, "speed_km_per_s": 2.1, "lifetime_ps": 24, "percent_of_heat": 1.3}, {"branch": 2, "at": "q = (1/5, 0, −1/11)", "equivalent_wavevectors": 2, "frequency_cm-1": 17, "speed_km_per_s": 2.3, "lifetime_ps": 18, "percent_of_heat": 1.2}, {"branch": 1, "at": "q = (1/5, 1/11, 0)", "equivalent_wavevectors": 4, "frequency_cm-1": 17, "speed_km_per_s": 1.7, "lifetime_ps": 15, "percent_of_heat": 0.9}, {"branch": 2, "at": "q = (0, 2/11, 1/11)", "equivalent_wavevectors": 4, "frequency_cm-1": 26, "speed_km_per_s": 2.0, "lifetime_ps": 14, "percent_of_heat": 0.9}, {"branch": 2, "at": "q = (1/5, 1/11, −1/11)", "equivalent_wavevectors": 4, "frequency_cm-1": 20, "speed_km_per_s": 2.2, "lifetime_ps": 8.4, "percent_of_heat": 0.8}], "heat_capacity_weighted_anharmonic_linewidth_percent_of_frequency": 4.6, "cubic_forces_at_classical_thermal_displacements_percent_of_harmonic": 18, "four_phonon_percent_of_heat_carrying_phonons_scattering": 28, "tunnelling_percent_of_conductivity": 22}, "structure": {"cell": {"a": 10.327, "b": 5.816, "c": 5.63, "beta": 120.14}, "sites": [["Ag", "4c", 0.1112, 0, 0.8799], ["B", "4c", 0.1215, 0.4686, 0.3835], ["Se", "2a", 0, 0.6316, 0], ["Se", "4c", 0.2601, 0.2323, 0.3364], ["S", "2b", 0, 0.3084, 0.5]], "relaxed_in": "r²SCAN", "starting_structure": "a guess, made by putting other elements into a known structure and scaling its cell"}, "ground_state": {"method": "r²SCAN", "program": "dft", "energy_above_hull_meV_per_atom": 64, "magnetic_order": "none"}, "notes_on_the_results": {"notes": ["The direction of the lowest principal value lies 3° from a.", "The conductivity would be 57% higher without four-phonon scattering, and 1% lower in the relaxation-time approximation.", "Our own correction for the longest sound waves, which phono3py's mesh samples poorly, gives 5% of the conductivity.", "Tunnelling isn't calculated again for the mean values without four-phonon scattering, with one isotope of each element and in grains, but is held at 0.21 W/(m K).", "By the fitted force constants, the lowest optical mode at Γ is 38 cm⁻¹, with 74% of its kinetic energy on Ag and 24% on Se (19% on Se2); and the lowest mode of the waves that double the cell, at q = (1, 0, 1/2), is 23 cm⁻¹, with 51% of its kinetic energy on Ag and 48% on Se (24% on Se2 and 23% on Se1). Under 40 cm⁻¹ the fit can be off by tens of cm⁻¹, and can hide a weak instability.", "At 300 K its phonons are strongly damped. Heat then also shifts their frequencies, which is left out, and can change the value by a third or more.", "A separate calculation of its harmonic spectrum, by frozen waves, found no imaginary mode at its own wavevectors.", "The remaining notes are on the crystal's structure and ground state.", "The crystal's relaxation moved far from the starting structure."]}, "run_times": {"this_property": ["Drawing of randomly displaced supercells: 1 s on 4 vCPUs (Intel Xeon).", "r²SCAN single point, 148 runs: from 13 s (24 atoms, 12 k-points) to 40 s (40 atoms, 9 k-points) on 4 vCPUs (AMD EPYC), summing to 61 min.", "r²SCAN single point, 34 runs: from 11 s (40 atoms, 12 k-points) to 31 s (40 atoms, 3×3×3 k-mesh) on 16 vCPUs (AMD EPYC), summing to 8.4 min.", "r²SCAN DFPT permittivity and Born charges with their ground state (8 atoms, 120 k-points, 6×6×6 k-mesh for the density and further k-points of its own for the field's response): 50 s on 16 vCPUs (AMD EPYC).", "phono3py and FourPhonon, phonon Boltzmann transport with three-phonon scattering and randomly sampled four-phonon processes, after a fit of force constants to given forces (8 atoms, 1,210 three-phonon q-points): 8.0 min on 16 vCPUs (AMD EPYC).", "Together these used 8.6 vCPU-hours."]}}